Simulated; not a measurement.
{"material": "amorphous SiO₂/largely crystalline HfO₂ with an oxide layer of 50% Bi and 50% Ge", "family": "dipole layers between amorphous silica and largely crystalline hafnia", "design": {"dopant": "Ge", "codopant": "Bi", "share": 50}, "added_cations_1e14_per_cm2": {"Bi": 3.63, "Ge": 3.63}, "method": "Learned potentials made this structure. NEP89 quenched the two films, and PET-MAD relaxed them, and then, with every mass set to 25 u, melted the middle of the stack at 5000 K, held it at 3200 K for 4.5 ps, cooled it to 1400 K in 9 ps and then to 100 K, and relaxed it. r²SCAN at 500 eV (PAW, Γ point, dipole correction) then relaxed it for up to 12 steps, towards 0.12 eV/Å. Atoms tagged 0 stayed where the potentials put them, and those tagged 2 moved as one body. The undoped stacks' and crystalline oxides' values were calculated beforehand in the DFT code, with the same PAW files. A threshold shift is the vacuum step of a blank, which is the same stack with a layer of HfO₂, less this stack's.", "check_against_measurements": "This method missed its check: for six elements, differences between mean shifts were 0.32 V off, where 0.25 was allowed and predicting no change gives 0.44. That supports a large change's direction, and not its size. The other quantities are unchecked. No measured shift was compared for Bi. No measured shift was compared for Ge.", "limits": "There is no silicon channel, gate metal or fixed charge, and the layer was put at the interface by hand. The potentials have no explicit long-range electrostatics. PET-MAD's energies favour large dipoles more than r²SCAN's do, so it probably exaggerates differences between layers. The slab's free faces can set its gap. The melt's height is fixed by an assumed volume for each oxide, which the added thickness mostly repeats.", "note": "This is one small glass. Its step scatters from glass to glass by 0.6 to 1.2 V, depending on the layer, so only the mean of many is a prediction. A state's shares are as the DFT code divides it among the atoms, and another division would give other shares.", "zero_of_the_shifts": "The blank only adds HfO₂ to HfO₂, which should shift nothing, yet its vacuum step lies 0.26 ± 0.05 V from that of the stack with no layer, for an unknown cause. So the zero of these shifts is unsure by about that much, and those from the blank were mostly more negative than the measured ones.", "threshold_shift_of_all_cells_V": {"mean": -0.493, "standard_error": 0.067, "cells": 128, "mean_from_the_stack_with_no_layer": -0.228}, "r2SCAN": {"vacuum_step_hafnia_less_silica_eV": -1.702, "slab_gap_eV": 3.79, "highest_filled_state_shares": {"O": 0.81, "Si": 0.0, "Hf": 0.01, "Bi": 0.17, "Ge": 0.0}, "lowest_empty_state_shares": {"O": 0.4, "Si": 0.0, "Hf": 0.55, "Bi": 0.05, "Ge": 0.0}, "threshold_shift_V": 0.473, "largest_force_left_eV_per_angstrom": 0.086, "dopants": {"Bi": {"effective_coordination_number": 2.98, "oxygen_bond_angstrom": 2.119, "share_of_its_oxygens_on_Si": 0.09, "share_of_its_oxygens_on_Hf": 0.64}, "Ge": {"effective_coordination_number": 3.97, "oxygen_bond_angstrom": 1.75, "share_of_its_oxygens_on_Si": 0.43, "share_of_its_oxygens_on_Hf": 0.29}}, "Si_O_Si_bridges": 44, "oxygens_on_one_Si": 8, "O_O_bonds": 0}, "structure_from_the_learned_potentials": {"cell_angstrom": [10.5, 10.5, 30.0], "elements": "O Si O O Si Si O O O O O Si O Si O Si O O Si O O O O Si Si O Si O Si O Si O O O Si Si O O Si O O O Si O Si O Si Si Si O O O Si Si O O O Si O O O O O O O Si O O O O O O O O O Hf Hf O O O O O O O O Hf O O O O O O O Hf O O O O O O Hf Hf O O O O Hf O Hf Hf O O O Hf Hf O O O O Hf O O O Hf O Hf O O O Hf Hf Hf O Hf O Hf O Hf Hf Hf Hf O O Hf O O Bi O O O O O Ge Bi O O Ge Bi O O O O Ge Ge O Bi", "tags": "1000001100100110001011011011110010101011100100010011000011100010000010102122111222221221122212122111122111111221111212211121222222222211112211111111111111111111111111", "positions_angstrom": [[8.277, 9.446, 9.937], [5.124, 1.172, 6.496], [5.323, 3.706, 8.834], [8.865, 1.651, 6.199], [7.66, 2.62, 6.718], [10.136, 1.412, 7.17], [7.411, 3.008, 12.883], [3.724, 0.407, 10.599], [8.237, 4.099, 6.466], [4.528, 6.225, 8.84], [10.194, 9.595, 11.961], [8.641, 9.618, 8.326], [7.549, 8.554, 5.475], [2.872, 1.728, 13.184], [2.593, 2.805, 12.037], [0.167, 6.698, 8.861], [8.772, 8.165, 7.624], [3.753, 8.69, 9.302], [2.875, 9.964, 9.637], [9.89, 0.076, 8.048], [9.815, 4.082, 13.142], [4.404, 1.143, 12.877], [0.75, 8.021, 8.064], [0.631, 8.473, 11.228], [0.247, 0.644, 12.039], [2.434, 0.303, 8.36], [7.052, 8.88, 10.885], [7.313, 7.894, 12.179], [2.2, 4.128, 11.258], [3.358, 4.4, 10.214], [5.025, 7.752, 8.885], [9.002, 6.321, 5.656], [5.906, 1.867, 10.59], [10.246, 2.674, 8.198], [8.934, 2.938, 12.371], [6.013, 2.256, 9.031], [9.577, 1.49, 12.776], [3.163, 4.462, 7.437], [10.356, 2.711, 9.887], [2.164, 5.333, 12.315], [6.125, 10.044, 11.541], [3.552, 1.296, 6.116], [1.809, 5.321, 7.135], [1.556, 9.386, 10.311], [9.44, 5.14, 6.684], [1.423, 5.681, 8.688], [2.34, 0.419, 6.75], [9.534, 4.72, 14.638], [8.935, 7.883, 6.016], [7.305, 10.165, 7.602], [0.4, 1.307, 10.537], [7.962, 5.186, 14.628], [4.047, 4.688, 8.829], [1.264, 8.144, 6.515], [5.156, 1.198, 8.134], [0.493, 4.634, 6.414], [6.216, 7.912, 9.918], [5.053, 0.76, 11.431], [8.992, 3.055, 10.73], [9.471, 5.82, 8.162], [0.996, 1.225, 6.345], [10.416, 8.448, 5.612], [2.808, 7.002, 14.567], [2.024, 6.709, 6.268], [6.22, 2.295, 6.006], [6.49, 9.203, 6.554], [7.465, 2.416, 8.322], [5.609, 8.139, 7.409], [10.4, 7.285, 10.357], [2.268, 9.375, 6.228], [0.852, 3.87, 10.403], [5.518, 10.246, 5.819], [4.422, 4.997, 24.475], [3.065, 4.743, 20.218], [6.906, 10.246, 22.708], [8.381, 3.246, 24.094], [9.581, 6.572, 20.393], [5.544, 1.458, 20.904], [5.862, 7.753, 14.562], [1.656, 3.243, 22.709], [4.424, 8.495, 24.472], [6.904, 3.247, 22.712], [9.629, 3.254, 22.507], [4.424, 1.496, 24.472], [5.428, 6.726, 18.833], [5.792, 4.997, 23.002], [4.382, 10.248, 22.515], [0.248, 6.628, 18.798], [8.346, 1.722, 20.37], [1.657, 6.743, 22.711], [1.982, 1.491, 24.522], [9.676, 1.498, 24.461], [0.301, 10.109, 18.766], [0.543, 4.993, 22.994], [6.352, 8.606, 17.019], [7.236, 8.497, 24.523], [1.981, 4.99, 24.524], [10.269, 3.552, 18.513], [10.494, 8.462, 20.78], [7.965, 9.965, 19.369], [9.682, 3.204, 20.451], [0.546, 8.492, 22.992], [4.378, 6.748, 22.516], [5.45, 8.503, 20.777], [8.918, 8.414, 15.762], [7.9, 4.782, 17.596], [3.918, 3.424, 16.008], [0.348, 1.542, 20.877], [6.833, 1.378, 19.106], [0.547, 1.492, 22.991], [7.237, 1.495, 24.522], [5.516, 5.082, 20.899], [5.49, 10.362, 18.904], [9.681, 10.399, 20.317], [1.602, 5.032, 18.822], [1.982, 8.494, 24.522], [3.159, 1.666, 19.938], [6.906, 6.746, 22.712], [1.659, 10.243, 22.706], [1.478, 8.457, 18.835], [8.353, 4.787, 20.439], [2.88, 8.429, 20.55], [9.675, 4.998, 24.468], [6.823, 5.231, 19.178], [9.677, 8.494, 24.463], [8.382, 6.744, 24.096], [4.377, 3.251, 22.517], [9.629, 6.747, 22.507], [7.235, 4.996, 24.525], [3.127, 3.242, 24.101], [8.383, 10.244, 24.092], [5.794, 1.495, 23.001], [9.632, 10.246, 22.507], [3.129, 10.242, 24.098], [7.893, 7.112, 19.517], [6.57, 8.562, 18.956], [2.333, 3.879, 17.436], [4.054, 6.72, 20.336], [3.128, 6.742, 24.101], [5.795, 8.496, 23.0], [4.424, 3.212, 20.432], [8.022, 1.953, 17.579], [0.426, 4.932, 20.807], [4.061, 10.192, 20.312], [2.794, 6.693, 18.656], [1.496, 7.87, 12.43], [2.283, 1.362, 17.963], [5.829, 5.352, 12.913], [5.662, 3.304, 14.999], [0.03, 5.892, 15.048], [4.41, 5.338, 16.322], [4.338, 7.434, 12.149], [8.926, 3.418, 17.281], [7.187, 9.336, 15.292], [1.524, 8.166, 16.834], [1.637, 0.649, 12.919], [5.897, 7.094, 12.949], [4.004, 7.304, 16.353], [2.969, 9.889, 18.568], [2.836, 2.394, 14.64], [5.943, 3.302, 19.078], [9.661, 3.467, 15.708], [6.667, 4.199, 13.954], [2.839, 6.834, 12.857], [4.174, 1.904, 17.232], [0.373, 7.979, 15.072]]}, "structure_after_r2SCAN": {"cell_angstrom": [10.5, 10.5, 30.0], "elements": "O Si O O Si Si O O O O O Si O Si O Si O O Si O O O O Si Si O Si O Si O Si O O O Si Si O O Si O O O Si O Si O Si Si Si O O O Si Si O O O Si O O O O O O O Si O O O O O O O O O Hf Hf O O O O O O O O Hf O O O O O O O Hf O O O O O O Hf Hf O O O O Hf O Hf Hf O O O Hf Hf O O O O Hf O O O Hf O Hf O O O Hf Hf Hf O Hf O Hf O Hf Hf Hf Hf O O Hf O O Bi O O O O O Ge Bi O O Ge Bi O O O O Ge Ge O Bi", "tags": "1000001100100110001011011011110010101011100100010011000011100010000010102122111222221221122212122111122111111221111212211121222222222211112211111111111111111111111111", "positions_angstrom": [[8.295, 9.431, 9.938], [5.124, 1.172, 6.496], [5.323, 3.706, 8.834], [8.865, 1.651, 6.199], [7.66, 2.62, 6.718], [10.136, 1.412, 7.17], [7.423, 2.887, 12.854], [3.743, 0.4, 10.585], [8.237, 4.099, 6.466], [4.528, 6.225, 8.84], [10.225, 9.532, 11.975], [8.641, 9.618, 8.326], [7.549, 8.554, 5.475], [2.898, 1.67, 13.149], [2.639, 2.751, 12.002], [0.167, 6.698, 8.861], [8.772, 8.165, 7.624], [3.753, 8.69, 9.302], [2.88, 9.963, 9.634], [9.89, 0.076, 8.048], [9.816, 3.999, 13.104], [4.43, 1.086, 12.87], [0.75, 8.021, 8.064], [0.673, 8.434, 11.228], [0.278, 0.584, 12.014], [2.434, 0.303, 8.36], [7.072, 8.844, 10.876], [7.33, 7.833, 12.155], [2.197, 4.073, 11.248], [3.337, 4.398, 10.2], [5.025, 7.752, 8.885], [9.002, 6.321, 5.656], [5.924, 1.839, 10.582], [10.246, 2.674, 8.198], [8.944, 2.846, 12.346], [6.013, 2.256, 9.031], [9.606, 1.413, 12.759], [3.163, 4.462, 7.437], [10.359, 2.663, 9.88], [2.132, 5.258, 12.323], [6.139, 10.001, 11.533], [3.552, 1.296, 6.116], [1.809, 5.321, 7.135], [1.563, 9.376, 10.305], [9.44, 5.14, 6.684], [1.423, 5.681, 8.688], [2.34, 0.419, 6.75], [9.542, 4.591, 14.615], [8.935, 7.883, 6.016], [7.305, 10.165, 7.602], [0.417, 1.257, 10.517], [7.971, 5.06, 14.618], [4.047, 4.688, 8.829], [1.264, 8.144, 6.515], [5.156, 1.198, 8.134], [0.493, 4.634, 6.414], [6.231, 7.895, 9.902], [5.078, 0.724, 11.42], [8.986, 2.971, 10.71], [9.471, 5.82, 8.162], [0.996, 1.225, 6.345], [10.416, 8.448, 5.612], [2.858, 6.86, 14.536], [2.024, 6.709, 6.268], [6.22, 2.295, 6.006], [6.49, 9.203, 6.554], [7.465, 2.416, 8.322], [5.609, 8.139, 7.409], [10.412, 7.265, 10.362], [2.268, 9.375, 6.228], [0.846, 3.822, 10.405], [5.518, 10.246, 5.819], [4.397, 4.789, 24.412], [3.059, 4.569, 20.212], [6.881, 10.038, 22.645], [8.356, 3.038, 24.031], [9.569, 6.374, 20.328], [5.526, 1.269, 20.839], [5.883, 7.576, 14.522], [1.631, 3.035, 22.646], [4.399, 8.287, 24.409], [6.878, 3.039, 22.649], [9.604, 3.046, 22.444], [4.399, 1.288, 24.409], [5.421, 6.541, 18.764], [5.766, 4.789, 22.939], [4.356, 10.04, 22.452], [0.248, 6.43, 18.752], [8.322, 1.541, 20.283], [1.631, 6.535, 22.648], [1.957, 1.283, 24.459], [9.651, 1.29, 24.398], [0.31, 9.931, 18.72], [0.518, 4.785, 22.931], [6.383, 8.422, 16.962], [7.211, 8.289, 24.46], [1.956, 4.782, 24.461], [10.252, 3.353, 18.445], [10.476, 8.263, 20.717], [7.964, 9.775, 19.3], [9.662, 3.003, 20.384], [0.521, 8.284, 22.928], [4.353, 6.54, 22.453], [5.441, 8.301, 20.722], [8.939, 8.182, 15.733], [7.873, 4.558, 17.536], [3.981, 3.244, 15.994], [0.326, 1.348, 20.82], [6.811, 1.188, 19.021], [0.521, 1.284, 22.928], [7.212, 1.287, 24.459], [5.513, 4.882, 20.832], [5.486, 10.154, 18.856], [9.673, 10.209, 20.252], [1.62, 4.841, 18.801], [1.957, 8.286, 24.459], [3.147, 1.476, 19.852], [6.88, 6.538, 22.649], [1.634, 10.035, 22.643], [1.466, 8.266, 18.784], [8.345, 4.589, 20.362], [2.868, 8.227, 20.503], [9.65, 4.79, 24.405], [6.815, 5.039, 19.113], [9.651, 8.286, 24.4], [8.357, 6.536, 24.032], [4.351, 3.043, 22.454], [9.604, 6.539, 22.444], [7.209, 4.788, 24.462], [3.102, 3.034, 24.038], [8.357, 10.036, 24.029], [5.768, 1.287, 22.938], [9.607, 10.038, 22.444], [3.104, 10.034, 24.035], [7.889, 6.912, 19.455], [6.578, 8.371, 18.901], [2.428, 3.634, 17.498], [4.053, 6.535, 20.279], [3.103, 6.534, 24.038], [5.769, 8.288, 22.937], [4.405, 3.018, 20.367], [8.02, 1.739, 17.497], [0.414, 4.724, 20.745], [4.051, 9.996, 20.251], [2.795, 6.493, 18.596], [1.578, 7.823, 12.393], [2.321, 1.16, 17.855], [5.882, 5.231, 12.838], [5.683, 3.183, 14.943], [0.05, 5.74, 15.058], [4.432, 5.169, 16.306], [4.37, 7.313, 12.093], [8.92, 3.213, 17.211], [7.239, 9.13, 15.241], [1.508, 8.013, 16.792], [1.672, 0.594, 12.88], [5.927, 6.972, 12.886], [4.06, 7.137, 16.317], [2.975, 9.684, 18.514], [2.844, 2.316, 14.615], [5.918, 3.109, 19.009], [9.657, 3.298, 15.642], [6.691, 4.087, 13.908], [2.877, 6.737, 12.825], [4.241, 1.663, 17.15], [0.397, 7.816, 15.031]]}, "run_times": ["melt and quench of 2 cells with the learned potential PET-MAD, 64 runs (166 atoms): 2,166 to 7,622 s each on 4 vCPUs (AMD EPYC, Intel Xeon).", "r²SCAN relaxation, 128 runs (166 atoms): 136 to 1,329 s each on 16 vCPUs (AMD EPYC, Intel Xeon).", "HSE06 single point, 4 runs (166 atoms): 404 to 640 s each on 16 vCPUs (AMD EPYC, Intel Xeon)."]}